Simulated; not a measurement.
{"material": "amorphous La₀.₇Si₀.₃O₁.₆₅ on monolayer MoS₂", "family": "amorphous insulators on monolayer channels", "design": {"channel": "MoS2", "host": "La", "guest": "Si", "share": 0.3, "nitrogen": 0}, "what": "one periodic stack of amorphous La₀.₇Si₀.₃O₁.₆₅ and monolayer MoS₂, with two interfaces", "formula": "La28Mo12H8O70S24Si12", "method": "A stack is periodic, with one perfect trigonal prismatic sheet of 12 formula units between the two faces of a film of the insulator. The film was melted and quenched alone by the learned potential PET-MAD, with every mass set to 25 u, and four hydrogens on each face, which extra anions balance (two H₂O in an oxide). Restraints kept it within 21 Å, the anions apart, and each hydrogen on an anion near its face. That potential, with D3's dispersion, laid the sheet on the film and set the stack's height. Then r²SCAN+rVV10 relaxed its atoms for up to about eight steps at Γ, and r²SCAN at one other k-point lined up the sheet and the film's middle by the potentials at their atoms. The insulator's edges are medians over 6 cells of the glass alone, which PET-MAD quenched and r²SCAN relaxed. They are from PBE0 with 1/ε∞ of exact exchange, in one snapshot of PET-MAD's zero-point and 300 K vibrations. The sheet is cut from the 2H crystal, as r²SCAN+rVV10 relaxes that. Its edges are the free sheet's in HSE06, each moved as spin–orbit coupling moves r²SCAN's. The code is our DFT code, but for the crystal, the spin–orbit shifts and the glass's ε∞, which are VASP's.", "check_against_measurements": {"summary": "This method failed its check, against 20 barriers for holes by photoemission on MoS₂ and WS₂ of one or more layers. A change of insulator was 1.31 eV off (root mean square), where 0.5 was allowed and predicting no change gives 1.28. The values were 1.0 eV off, and the worst, one each of TiO₂ and ZnO, 2.5 eV. Three changes of channel on silica were 0.95 eV off, against 0.57. Six conduction edges by internal photoemission were from 0.4 eV too low to 1.4 eV too high. These figures are from before hydrogen was tethered to the anions in the melt. The channel's gap, which the barrier for electrons subtracts, is unchecked, as are the density, the permittivity and the bonds.", "properties": {}}, "caveats": ["The barriers rest on the dipoles of the film's faces, which the potential and the assumed amount of hydrogen set, and the standard errors leave that out. The potential feels no long-range field, and nothing keeps a film unpolarised. So a stack's barriers are for the film's middle, between faces whose own can differ by 2 eV. An insulator that is grown on a sheet may meet it quite differently, and its screening of the sheet's gap isn't included.", "A stack has a gap if r²SCAN gives it over 0.3 eV at its one k-point. The others are averaged in, and the mean is unsound if they are the majority.", "By our own rule, a cell is partly crystallised if its cations' strongest Bragg peak is over half a perfect crystal's. Glassy ones have 0.15 to 0.4 of it, and some lie between.", "The hybrid's gaps of these glasses can miss those of real films by about 2 eV either way. Silica's is 9.9 eV against a measured 8.9 (Afanas'ev and Stesmans, 2000).", "The quick quench leaves defects in some films, such as molecules of water, or silicon with under four anions."], "this_stack": {"electron_barrier_ev": 3.233, "hole_barrier_ev": 0.704, "r2scan_gap_at_one_k_point_ev": 1.547}, "mean_of_all_stacks": {"electron_barrier_ev": 3.73, "hole_barrier_ev": 0.213, "percent_with_a_gap": 93.75}, "partly_crystallised": false, "strongest_bragg_peak_of_the_cations": 0.226, "closest_pair_across_without_hydrogen": {"atoms": "S–O", "angstrom": 2.99}, "hydrogens_on_no_anion": 0, "oxygens_with_two_or_more_hydrogens": 0, "silicons_with_under_four_anions": 0, "quench_ps": 14.7, "structure_from_learned_potential": {"lattice_angstrom": [[11.0, 0.0, 0.0], [-5.5, 9.526, 0.0], [0.0, 0.0, 25.0]], "sites_fractional": [["Mo", 0.161, 0.6569, 0.0595], ["S", 0.8261, 0.3228, 0.9971], ["S", 0.8265, 0.3229, 0.1206], ["Mo", 0.3258, 0.9894, 0.0584], ["S", 0.992, 0.656, 0.9992], ["S", 0.9932, 0.6562, 0.1217], ["Mo", 0.1594, 0.1562, 0.059], ["S", 0.8245, 0.8215, 0.9983], ["S", 0.8261, 0.8236, 0.1224], ["Mo", 0.3282, 0.489, 0.0597], ["S", 0.992, 0.1549, 0.9968], ["S", 0.9928, 0.1561, 0.1214], ["Mo", 0.4937, 0.8233, 0.0588], ["S", 0.1617, 0.4896, 0.9981], ["S", 0.1597, 0.4895, 0.1214], ["Mo", 0.4927, 0.3226, 0.0588], ["S", 0.1579, 0.9887, 0.9968], ["S", 0.1609, 0.9908, 0.1215], ["Mo", 0.66, 0.6552, 0.0606], ["S", 0.3265, 0.3228, 0.9968], ["S", 0.3266, 0.3223, 0.1215], ["Mo", 0.8255, 0.9893, 0.0594], ["S", 0.4952, 0.6558, 0.9978], ["S", 0.4945, 0.6575, 0.1216], ["Mo", 0.6584, 0.1553, 0.0585], ["S", 0.3259, 0.8222, 0.9962], ["S", 0.3271, 0.8241, 0.1209], ["Mo", 0.8244, 0.4885, 0.0596], ["S", 0.4918, 0.1558, 0.9962], ["S", 0.4907, 0.1554, 0.1203], ["Mo", 0.9924, 0.8237, 0.0602], ["S", 0.6599, 0.4903, 0.9972], ["S", 0.6585, 0.4874, 0.1221], ["Mo", 0.9926, 0.3213, 0.0591], ["S", 0.6601, 0.989, 0.9965], ["S", 0.6591, 0.9899, 0.1213], ["O", 0.2385, 0.5389, 0.4341], ["La", 0.8782, 0.4463, 0.6645], ["Si", 0.8425, 0.7576, 0.6236], ["O", 0.6725, 0.6606, 0.6099], ["Si", 0.0333, 0.3184, 0.3034], ["O", 0.6229, 0.8937, 0.405], ["O", 0.5486, 0.7546, 0.498], ["O", 0.7555, 0.5162, 0.7203], ["O", 0.6424, 0.1943, 0.2256], ["O", 0.0983, 0.6504, 0.7219], ["O", 0.0626, 0.1912, 0.2941], ["La", 0.0322, 0.8315, 0.4141], ["O", 0.1712, 0.2615, 0.7509], ["La", 0.0828, 0.3078, 0.5898], ["O", 0.0014, 0.3322, 0.4948], ["O", 0.9845, 0.6323, 0.4576], ["O", 0.6812, 0.0852, 0.3123], ["La", 0.4485, 0.5975, 0.4036], ["La", 0.867, 0.4456, 0.393], ["O", 0.1637, 0.4748, 0.2962], ["O", 0.8316, 0.9094, 0.2609], ["O", 0.2201, 0.2907, 0.8743], ["O", 0.3188, 0.9771, 0.6529], ["La", 0.43, 0.9832, 0.8281], ["O", 0.7084, 0.0281, 0.501], ["La", 0.849, 0.0245, 0.3522], ["O", 0.6103, 0.9139, 0.8392], ["O", 0.968, 0.4573, 0.5803], ["Si", 0.2805, 0.6368, 0.2844], ["O", 0.5961, 0.3736, 0.5361], ["O", 0.0539, 0.0638, 0.3984], ["O", 0.9324, 0.848, 0.8801], ["O", 0.8586, 0.6063, 0.8253], ["O", 0.5547, 0.4358, 0.8331], ["O", 0.9086, 0.8662, 0.5729], ["O", 0.8332, 0.1316, 0.6158], ["O", 0.1108, 0.9789, 0.7557], ["O", 0.2729, 0.5398, 0.5746], ["La", 0.5662, 0.7057, 0.7026], ["O", 0.4544, 0.1028, 0.5395], ["Si", 0.3536, 0.958, 0.5052], ["O", 0.8601, 0.8134, 0.3465], ["O", 0.4499, 0.9264, 0.4628], ["Si", 0.2127, 0.4091, 0.7222], ["O", 0.2175, 0.5159, 0.7706], ["O", 0.2725, 0.8302, 0.5467], ["O", 0.0062, 0.6563, 0.3439], ["O", 0.7349, 0.6317, 0.2627], ["La", 0.0606, 0.7357, 0.8812], ["O", 0.1988, 0.7201, 0.2647], ["O", 0.739, 0.3511, 0.3119], ["O", 0.3628, 0.4807, 0.6923], ["La", 0.1489, 0.2886, 0.4429], ["La", 0.1591, 0.0271, 0.5761], ["O", 0.6249, 0.1906, 0.8634], ["O", 0.7152, 0.774, 0.786], ["O", 0.0152, 0.8167, 0.2633], ["La", 0.2736, 0.7557, 0.6377], ["O", 0.884, 0.0507, 0.8012], ["O", 0.4812, 0.1396, 0.7559], ["La", 0.708, 0.3654, 0.7932], ["O", 0.5225, 0.8393, 0.6354], ["La", 0.4622, 0.9698, 0.3572], ["La", 0.2909, 0.1481, 0.7068], ["O", 0.4452, 0.161, 0.3614], ["Si", 0.1066, 0.7679, 0.3004], ["La", 0.2361, 0.4878, 0.8712], ["O", 0.8265, 0.8462, 0.6749], ["Si", 0.7221, 0.9283, 0.7952], ["O", 0.6335, 0.247, 0.6174], ["O", 0.0822, 0.3797, 0.6829], ["O", 0.9444, 0.7003, 0.6414], ["O", 0.2116, 0.9048, 0.3373], ["O", 0.9072, 0.2897, 0.261], ["O", 0.7826, 0.2535, 0.7224], ["O", 0.7013, 0.2728, 0.4463], ["La", 0.5797, 0.4285, 0.3031], ["O", 0.4738, 0.6523, 0.8701], ["La", 0.5042, 0.2993, 0.4399], ["O", 0.3861, 0.6382, 0.2384], ["La", 0.5775, 0.0691, 0.6855], ["La", 0.2372, 0.1433, 0.321], ["Si", 0.8555, 0.7786, 0.2826], ["O", 0.3923, 0.2483, 0.2495], ["O", 0.9706, 0.2942, 0.3645], ["La", 0.9279, 0.7445, 0.7434], ["O", 0.0211, 0.4909, 0.8857], ["La", 0.7007, 0.6665, 0.8704], ["O", 0.2287, 0.725, 0.8205], ["La", 0.1385, 0.5873, 0.5051], ["La", 0.7163, 0.9139, 0.5787], ["O", 0.6578, 0.4848, 0.3906], ["Si", 0.5881, 0.8995, 0.4674], ["La", 0.0964, 0.0695, 0.8436], ["O", 0.2378, 0.9657, 0.8657], ["O", 0.6761, 0.952, 0.7348], ["O", 0.3784, 0.7186, 0.3346], ["O", 0.1529, 0.1937, 0.5285], ["Si", 0.7437, 0.2299, 0.278], ["Si", 0.225, 0.6693, 0.7607], ["O", 0.1063, 0.1271, 0.6453], ["O", 0.2428, 0.9815, 0.4716], ["O", 0.3551, 0.3651, 0.3648], ["La", 0.9317, 0.1178, 0.7072], ["Si", 0.5159, 0.2484, 0.5788], ["O", 0.3717, 0.7692, 0.7293], ["O", 0.4085, 0.4376, 0.4741], ["O", 0.3892, 0.2577, 0.6064], ["La", 0.7806, 0.2701, 0.528], ["La", 0.4621, 0.5084, 0.558], ["H", 0.419, 0.2117, 0.2195], ["H", 0.6897, 0.2371, 0.1926], ["H", 0.8149, 0.9164, 0.2236], ["H", 0.3466, 0.5842, 0.2064], ["H", 0.5116, 0.7523, 0.8602], ["H", 0.4586, 0.3786, 0.8449], ["H", 0.9506, 0.4235, 0.9095], ["H", 0.6743, 0.1708, 0.8906]]}, "structure_after_r2scan": {"lattice_angstrom": [[11.0, 0.0, 0.0], [-5.5, 9.526, 0.0], [0.0, 0.0, 25.0]], "sites_fractional": [["Mo", 0.1583, 0.6212, 0.0605], ["S", 0.8243, 0.2881, 0.9972], ["S", 0.825, 0.287, 0.1211], ["Mo", 0.3227, 0.9534, 0.0594], ["S", 0.9904, 0.6228, 0.9996], ["S", 0.9909, 0.6206, 0.1235], ["Mo", 0.1576, 0.1213, 0.0599], ["S", 0.8221, 0.7863, 0.9995], ["S", 0.8243, 0.7895, 0.1243], ["Mo", 0.3253, 0.4535, 0.0609], ["S", 0.9904, 0.1201, 0.9971], ["S", 0.9917, 0.122, 0.1226], ["Mo", 0.4909, 0.7875, 0.0603], ["S", 0.1608, 0.4551, 0.9982], ["S", 0.1574, 0.4537, 0.1229], ["Mo", 0.4901, 0.287, 0.06], ["S", 0.155, 0.953, 0.9977], ["S", 0.159, 0.956, 0.1232], ["Mo", 0.6579, 0.6205, 0.0622], ["S", 0.3249, 0.2879, 0.9975], ["S", 0.3239, 0.2864, 0.1229], ["Mo", 0.8237, 0.955, 0.0606], ["S", 0.4932, 0.6201, 0.9992], ["S", 0.4914, 0.6214, 0.1234], ["Mo", 0.6564, 0.1203, 0.0593], ["S", 0.3239, 0.7864, 0.9969], ["S", 0.3243, 0.7885, 0.1225], ["Mo", 0.8237, 0.4543, 0.0603], ["S", 0.4893, 0.1205, 0.9967], ["S", 0.4881, 0.1185, 0.1214], ["Mo", 0.9903, 0.7888, 0.0618], ["S", 0.6576, 0.4558, 0.998], ["S", 0.6569, 0.4518, 0.1236], ["Mo", 0.9919, 0.2875, 0.0595], ["S", 0.6571, 0.9533, 0.9973], ["S", 0.6566, 0.9553, 0.1228], ["O", 0.2376, 0.5533, 0.4331], ["La", 0.8826, 0.4561, 0.6655], ["Si", 0.8439, 0.7702, 0.6251], ["O", 0.6733, 0.6761, 0.6115], ["Si", 0.034, 0.3301, 0.2997], ["O", 0.6258, 0.9055, 0.404], ["O", 0.5552, 0.7662, 0.4974], ["O", 0.7564, 0.5236, 0.7226], ["O", 0.6433, 0.2172, 0.225], ["O", 0.098, 0.6596, 0.7201], ["O", 0.0658, 0.2046, 0.2902], ["La", 0.0349, 0.8461, 0.4114], ["O", 0.1701, 0.2731, 0.7562], ["La", 0.0869, 0.322, 0.5903], ["O", 0.9998, 0.3489, 0.4923], ["O", 0.9885, 0.6504, 0.4565], ["O", 0.6784, 0.0957, 0.3098], ["La", 0.4452, 0.6102, 0.4009], ["La", 0.873, 0.4597, 0.3935], ["O", 0.1642, 0.4869, 0.2915], ["O", 0.8339, 0.9253, 0.2564], ["O", 0.2134, 0.289, 0.8849], ["O", 0.3195, 0.9909, 0.6524], ["La", 0.4292, 0.9919, 0.8272], ["O", 0.7117, 0.0413, 0.5004], ["La", 0.8506, 0.0372, 0.3494], ["O", 0.6064, 0.9186, 0.841], ["O", 0.9722, 0.47, 0.5804], ["Si", 0.2775, 0.6506, 0.2804], ["O", 0.5947, 0.3902, 0.5357], ["O", 0.0541, 0.0779, 0.3956], ["O", 0.9331, 0.8542, 0.8842], ["O", 0.8604, 0.6132, 0.8283], ["O", 0.5507, 0.4352, 0.8431], ["O", 0.912, 0.8787, 0.5747], ["O", 0.8332, 0.1462, 0.6179], ["O", 0.1138, 0.9878, 0.7585], ["O", 0.2765, 0.5572, 0.5753], ["La", 0.5653, 0.7166, 0.7002], ["O", 0.4539, 0.119, 0.5369], ["Si", 0.3553, 0.9736, 0.5024], ["O", 0.8618, 0.8268, 0.3423], ["O", 0.4519, 0.9336, 0.4635], ["Si", 0.2133, 0.4172, 0.7239], ["O", 0.2182, 0.5286, 0.7702], ["O", 0.265, 0.8497, 0.5448], ["O", 0.0099, 0.6712, 0.3421], ["O", 0.7256, 0.6463, 0.2587], ["La", 0.0623, 0.7414, 0.8827], ["O", 0.1933, 0.7302, 0.2598], ["O", 0.7478, 0.3669, 0.3118], ["O", 0.3648, 0.4847, 0.6953], ["La", 0.1467, 0.3004, 0.4431], ["La", 0.1634, 0.0399, 0.5759], ["O", 0.6352, 0.1931, 0.8637], ["O", 0.7059, 0.7755, 0.7868], ["O", 0.0081, 0.8206, 0.2586], ["La", 0.2744, 0.7687, 0.6358], ["O", 0.8795, 0.0507, 0.8035], ["O", 0.4809, 0.1515, 0.7563], ["La", 0.7027, 0.3707, 0.7933], ["O", 0.5249, 0.854, 0.6341], ["La", 0.461, 0.9835, 0.3574], ["La", 0.2914, 0.1598, 0.7066], ["O", 0.4525, 0.1794, 0.3575], ["Si", 0.1046, 0.7805, 0.2968], ["La", 0.237, 0.4856, 0.8667], ["O", 0.8304, 0.8586, 0.6772], ["Si", 0.7164, 0.9317, 0.7961], ["O", 0.6329, 0.2594, 0.6159], ["O", 0.0837, 0.3874, 0.6841], ["O", 0.9418, 0.7078, 0.6429], ["O", 0.2129, 0.9213, 0.3312], ["O", 0.9059, 0.2983, 0.2574], ["O", 0.7835, 0.2634, 0.7243], ["O", 0.7019, 0.2871, 0.4461], ["La", 0.5852, 0.4409, 0.3038], ["O", 0.4697, 0.6599, 0.8799], ["La", 0.5054, 0.3129, 0.4389], ["O", 0.3792, 0.6519, 0.2321], ["La", 0.5798, 0.0814, 0.6842], ["La", 0.241, 0.1605, 0.3187], ["Si", 0.8519, 0.7908, 0.2786], ["O", 0.3986, 0.2635, 0.2463], ["O", 0.9712, 0.3061, 0.3607], ["La", 0.9292, 0.7535, 0.7438], ["O", 0.0362, 0.5012, 0.8923], ["La", 0.7004, 0.6742, 0.8706], ["O", 0.2267, 0.7381, 0.8185], ["La", 0.1386, 0.6021, 0.5052], ["La", 0.7231, 0.9306, 0.5783], ["O", 0.6634, 0.5001, 0.3901], ["Si", 0.5924, 0.9109, 0.4668], ["La", 0.095, 0.0742, 0.8447], ["O", 0.24, 0.9721, 0.8701], ["O", 0.6725, 0.9596, 0.7361], ["O", 0.3754, 0.7339, 0.3305], ["O", 0.1486, 0.2031, 0.5283], ["Si", 0.7451, 0.2431, 0.2774], ["Si", 0.2254, 0.6813, 0.7591], ["O", 0.107, 0.1377, 0.6467], ["O", 0.2554, 0.0008, 0.4634], ["O", 0.3605, 0.3834, 0.3611], ["La", 0.9309, 0.1259, 0.7087], ["Si", 0.5149, 0.263, 0.5778], ["O", 0.3717, 0.7795, 0.7275], ["O", 0.4049, 0.4481, 0.4715], ["O", 0.3873, 0.2689, 0.6062], ["La", 0.7803, 0.284, 0.5281], ["La", 0.4685, 0.5308, 0.5542], ["H", 0.4458, 0.2248, 0.2258], ["H", 0.6966, 0.2561, 0.1927], ["H", 0.7804, 0.9133, 0.2244], ["H", 0.3401, 0.566, 0.212], ["H", 0.506, 0.7575, 0.8675], ["H", 0.4595, 0.3734, 0.8586], ["H", 0.9532, 0.4245, 0.908], ["H", 0.6894, 0.154, 0.8784]]}, "definitions": "The barrier for holes is the channel's valence edge less the insulator's, and that for electrons is the insulator's conduction edge less the channel's. By our own rule, the glass's valence edge passes over one filled level for every 20 anions, which in oxides usually puts it 0.2 to 0.7 eV under the highest, and with nitrogen can put it further. Its conduction edge passes over up to as many empty levels that are spread over fewer than ten atoms.", "run_times": ["r²SCAN and HSE06 on the channel in our DFT code, 2 runs (3 to 12 atoms): 8 to 30 s each on 16 vCPUs (AMD EPYC, Intel Xeon).", "melt, quench and vibrations of the glass with PET-MAD, 6 runs (98 atoms): 1,743 to 2,119 s each on 4 vCPUs (AMD EPYC).", "r²SCAN relaxation of the glass in our DFT code, 6 runs (98 atoms): 202 to 848 s each on 16 vCPUs (AMD EPYC, Intel Xeon).", "levels of the glass in our DFT code, once with HSE06 and twice with dielectric-dependent PBE0, 6 runs (98 atoms): 207 to 514 s each on 16 vCPUs (AMD EPYC).", "melt and quench of the film with PET-MAD, 16 runs (118 atoms): 1,985 to 2,770 s each on 4 vCPUs (AMD EPYC).", "relaxation of the sheet on the film with PET-MAD and D3, 16 runs (154 atoms): 447 to 1,553 s each on 4 vCPUs (AMD EPYC).", "r²SCAN+rVV10 relaxation of the stack in our DFT code, 16 runs (154 atoms): 77 to 162 s each on 16 vCPUs (AMD EPYC, Intel Xeon)."]}